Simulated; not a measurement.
{"formula": "La5Ni2Si", "space_group": "I4/mcm", "property": "relaxed structure and formation energy", "method": {"name": "r²SCAN", "program": "dft", "known_error": "On alloys and other crystals with few anions or none in our tests, it missed measured formation enthalpies by 0.05 eV per atom and volumes by 1.5% on average. Its competing phases and elements may have used any of our builds. Put on one zero, their energies agreed within 0.13 meV per atom in nine of ten, but about one magnetic run in fifty ended in another state."}, "notes": ["A learned potential took the relaxation's first steps, and DFT finished it. No distortion of lower symmetry was looked for, except any that an order of spins or orbitals brings, so the crystal may be unstable against one.", "The hull is built from a list of measured and predicted phases of these elements, in the same method. Most of those were relaxed by a learned potential and then loosely by DFT, which in a few left the potential's cell as it was.", "In our tests the cohesive energies of 22 transition metals missed by 0.4 eV per atom on average, and a compound carries its elements' errors in proportion.", "The states at the Fermi level are averaged over about 0.1 eV.", "A label such as La1 counts that element's sites, in the structure's order.", "The formation energy is relative to double hcp La, ferromagnetic fcc Ni and diamond Si.", "Our list of phases has no other structure of this formula, so none was compared."], "values": {"formation_energy_eV_per_atom": -0.352, "energy_above_hull_meV_per_atom": 38, "cohesive_energy_eV_per_atom": 4.56, "band_gap_eV": 0.0, "states_at_fermi_level_per_eV_per_atom": 0.73, "unenhanced_sommerfeld_coefficient_mJ_per_K2_per_mol_of_atoms": 1.71, "density_g_per_cm3": 6.6, "volume_Å3_per_atom": 26.41, "magnetic_order": "none", "dimensions_of_bonding": 3, "is_polar": false, "nearest_neighbours_Å": {"Ni–Ni": 2.74, "La–Ni": 2.96, "La–Si": 3.31}, "neighbours": {"La1": "4 Ni at 3.18 Å, 2 Si at 3.31 Å and 8 La at 3.53 Å", "La2": "3 Ni (2 at 2.96 and 1 at 3.08 Å), 2 Si at 3.32 Å and 7 La at 3.49 to 3.87 Å", "Ni": "1 Ni at 2.74 Å and 8 La (4 at 2.96, 2 at 3.08 and 2 at 3.18 Å)", "Si": "10 La (2 at 3.31 and 8 at 3.32 Å)"}, "lowest_mixture_of_other_formulas": [{"formula": "La7Ni3", "space_group": "P6_3mc", "share_of_atoms": 0.567, "formation_energy_eV_per_atom": -0.2, "structure_is_from": "the Materials Project"}, {"formula": "La11Ni4Si6", "space_group": "C2/m", "share_of_atoms": 0.42, "formation_energy_eV_per_atom": -0.636, "structure_is_by_analogy": true}, {"formula": "La5Si3", "space_group": "I4/mcm", "share_of_atoms": 0.013, "formation_energy_eV_per_atom": -0.676, "structure_is_from": "the Materials Project"}], "energy_above_that_mixture_meV_per_atom": 38}, "structure": {"cell": {"a": 7.995, "c": 13.223}, "sites": [["La", "4c", 0, 0, 0], ["La", "16l", 0.1625, 0.6625, 0.1415], ["Ni", "8h", 0.3788, 0.8788, 0], ["Si", "4a", 0, 0, 0.25]], "relaxed_in": "r²SCAN", "before_relaxation": {"source": "a calculated one from the Alexandria database", "space_group": "I4/mcm", "cell": {"a": 7.976, "c": 13.275}, "sites": [["La", "4c", 0, 0, 0], ["La", "16l", 0.1639, 0.6639, 0.1425], ["Ni", "8h", 0.3783, 0.8783, 0], ["Si", "4a", 0, 0, 0.25]]}}, "notes_on_the_results": {"notes": ["The relaxed crystal is itself among the listed phases, one from Alexandria.", "No lower state came from starting with parallel or opposed spins."]}, "run_times": {"relaxation_and_ground_state": ["The learned potential PET-OMat, first guess at the structure, which DFT may not use (16 atoms): 7 s on 4 vCPUs (AMD EPYC).", "r²SCAN single point, 6 runs (16 atoms): from 12 s (75 k-points, light settings) to 33 s (75 k-points, spin-polarised, light settings) on 4 vCPUs (AMD EPYC), summing to 2.3 min.", "r²SCAN single point, 6 runs: from 13 s (16 atoms, 245 k-points) to 42 s (32 atoms, 64 k-points, spin-polarised, light settings) on 16 vCPUs (AMD EPYC), summing to 2.3 min.", "r²SCAN relaxation (16 atoms, 5×5×5 k-mesh, 5 steps): 18 s on 16 vCPUs (AMD EPYC).", "r²SCAN single point with band energies (16 atoms, 5×5×5 k-mesh, bands at 70 k-points): 21 s on 16 vCPUs (AMD EPYC).", "Together these used 57 vCPU-minutes."]}}